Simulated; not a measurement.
{"formula": "Cu5MnF12", "space_group": "C2/m", "property": "magnetic ordering temperature, exchange couplings and magnons", "method": {"name": "r²SCAN+U (U = 3 eV on Cu and 1.7 eV on Mn) fit to collinear orders' energies, with a classical Monte Carlo", "program": "The DFT code and UppASD 6.0.2", "known_error": "On oxides and fluorides with a U it was mostly too low, and came within a quarter of the measured ordering temperature for 7 of 9 in our first test but only 1 of 11 in a second, where it gave 0.1 to 2 times the measured one, and it was far too high for a ferromagnetic iodide."}, "notes": ["These values belong to the calculated collinear order, which may well not be the real one, and another order would have others.", "The couplings are from the energies of collinear orders, with the relaxed crystal held. 23 runs were made, in cells of up to 36 atoms. The k-meshes have 48 to 96 points.", "The Curie–Weiss temperature is much rougher than an ordering temperature, and can have the wrong sign where couplings compete.", "With a U the couplings and magnons may still be too strong. Classical spins order too low, which can hide that in the temperature.", "An element's sites are numbered as they come in the structure.", "The remaining notes are on the crystal's structure and ground state.", "In our tests on five chlorides and bromides, the gap in r²SCAN with a U was up to 1.5 eV too narrow. We have tested no fluoride, whose gap may be several eV too narrow.", "r²SCAN+U can choose the wrong magnetic order, or give one to a crystal that really has none.", "Where Cu is beyond divalent, the gap and the moments can be false: r²SCAN with a U gave both to LaCuO₃, whose films are paramagnetic metals (Wang et al., arXiv:2504.07369, 2025)."], "caution": "Some of these results are doubtful; see the notes after them.", "values": {"neel_temperature_K": null}, "structure": {"cell": {"a": 6.553, "b": 6.46, "c": 9.896, "beta": 94.59}, "sites": [["Cu", "2a", 0, 0, 0], ["Cu", "4i", 0.0091, 0, 0.6698], ["Cu", "4i", 0.4972, 0, 0.1637], ["Mn", "2d", 0, 0.5, 0.5], ["F", "4g", 0, 0.2943, 0], ["F", "4i", 0.1911, 0, 0.4832], ["F", "4i", 0.2074, 0, 0.1522], ["F", "4i", 0.212, 0, 0.8241], ["F", "8j", 0.0028, 0.2958, 0.6702]], "relaxed_in": "r²SCAN+U (U = 3 eV on Cu and 1.7 eV on Mn)", "starting_structure": "a guess, made by putting other elements into another crystal's structure, and relaxing or resizing it with learned potentials"}, "ground_state": {"method": "r²SCAN+U", "program": "dft", "energy_above_hull_meV_per_atom": 9, "magnetic_order": "antiferromagnetic"}, "notes_on_the_results": {"notes": ["Without a U, this fit gave KCuF₃ five times its measured temperature, so with spins on Cu none of the figures below is given as a value.", "They are fitted to E = −Σ J e·e over pairs of unit vectors, so a positive J favours parallel spins. There are 16 couplings, out to 4.6 Å, which take in those of longer bonds. Of the couplings, 2 are too small to tell from none, and taken as none. The fit has no separate term for one bond within that reach, at 4.60 Å, so its coupling is either missing or taken in by others. The fit misses the energies by 0.19 meV per spin, where those energies span 29 meV per spin. The spins are Cu1 1.0, Cu2 1.0, Cu3 1.0 and Mn 5.0 μB, by the orders' net moments. One of the orders lies 4.6 meV per spin below the calculated order.", "The chief couplings in meV, each with the first atom's number of such neighbours and how their spins lie: Cu1–Cu2 −0.5 (2 at 3.27 Å, half opposed); Cu3–Mn −3.6 (1 at 3.33 Å, opposed); Cu2–Cu2 −2.4 (1 at 3.35 Å, parallel); Cu2–Cu3 −5.5 (1 at 3.51 Å, parallel), −1.0 (2 at 3.63 Å, parallel), +0.38 (1 at 3.82 Å, parallel); Cu1–Cu3 −5.5 (2 at 3.52 Å, half opposed), −1.5 (4 at 3.61 Å, half opposed), +1.2 (2 at 3.79 Å, half opposed); Cu2–Mn −14.3 (1 at 3.61 Å, opposed), −7.6 (2 at 3.64 Å, opposed), +0.5 (1 at 3.75 Å, opposed); Cu1–Cu1 −0.8 (4 at 4.60 Å, parallel); Cu3–Cu3 −0.45 (4 at 4.60 Å, parallel).", "All of one atom's couplings add up to: Cu1 −3.36, Cu2 +19.6, Cu3 −5.21, Mn +65.4 meV. In such a sum each counts as positive where it favours this order. In the model, parallel spins lie 24 meV per spin above this order, with the structure held.", "Cooled in UppASD, the model ends in a spiral or canted state, 5.6 meV per spin below this order. That gain is 42.6% of the cooled state's energy. In that state the Cu2–Cu3 pairs at 3.51 Å that are parallel in this order have a mean cosine of −0.91, and the Cu1–Cu3 pairs at 3.52 Å that are parallel in this order have a mean cosine of −0.99.", "In a classical Monte Carlo (UppASD) the cooled state orders at 39 K, against 154 K in mean field. That state isn't the collinear order that was calculated. The Curie–Weiss temperature is −94 K for these classical spins.", "With the same couplings, quantum spins that all had one S would have mean-field and Curie–Weiss temperatures (S + 1)/S times as large as these classical ones. But the model's moments differ in size, and if the real spins do too, no such factor holds."]}, "run_times": {"this_property": ["r²SCAN+U single point, 23 runs (spin-polarised): from 10 s (18 atoms, 96 k-points) to 66 s (36 atoms, 48 k-points) on 16 vCPUs (AMD EPYC), summing to 11 min.", "UppASD, classical Heisenberg Monte Carlo temperature scan with the model's ground state (12 spins and 70 couplings per cell, supercells of some thousands of spins): 72 s on 16 vCPUs (Intel Xeon).", "Together these used 3.4 vCPU-hours."]}}